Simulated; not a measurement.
{"formula": "Ag3CuSb3Se8", "space_group": "R-3m", "property": "electric field gradients and quadrupole couplings", "method": {"name": "r²SCAN", "program": "dft", "known_error": "In our tests on 74 crystals, none a known magnet or with a U, 83 quadrupole couplings lay typically 10% from the measured ones, but small ones can be far off, and in four salts with nearly degenerate d orbitals Fe's Mössbauer splittings were mostly 1.6 to 3 times too large."}, "notes": ["The gradients are for atoms at rest. Vzz is the tensor's principal value of largest size. A coupling is the size of eQVzz/h, for the isotope's tabulated quadrupole moment Q (Stone, IAEA, INDC(NDS)-0833, 2021). A site's number counts its element's sites in the structure's order.", "Spin–orbit coupling is left out, which can move the gradients at and beside Sb. In our tests it moved some heavy elements' by next to nothing, and Bi's in Bi₂Se₃ by over half.", "The gradients are those of the magnetic state, whose order, uneven filling of the orbitals or slight distortion can give a site a gradient or an asymmetry that the structure's symmetry forbids. Where it makes a site's atoms differ, the largest is given. An NQR line leaves out the hyperfine field of that order, which would split it.", "The remaining notes are on the crystal's structure and ground state.", "r²SCAN can give a metal moments that are too large, or that the real one lacks, and can choose the wrong order."], "caution": "Some of these results are doubtful; see the notes after them.", "values": {"sites": {"Ag": {"Vzz_1e21_V_per_m2": 0.96, "asymmetry": 0.38}, "Cu": {"Vzz_1e21_V_per_m2": -0.79, "asymmetry": 0.0, "Vzz_axis": "along c", "isotope": "63Cu", "quadrupole_coupling_size_MHz": 4.21, "highest_NQR_line_MHz": 2.11}, "Sb": {"Vzz_1e21_V_per_m2": 4.28, "asymmetry": 0.23, "isotope": "121Sb", "quadrupole_coupling_size_MHz": 56.2, "highest_NQR_line_MHz": 16.7}, "Se1": {"Vzz_1e21_V_per_m2": 2.05, "asymmetry": 0.0}, "Se2": {"Vzz_1e21_V_per_m2": -17.1, "asymmetry": 0.21}}}, "structure": {"cell": {"a": 7.9, "c": 19.666}, "sites": [["Ag", "9d", 0.5, 0, 0.5], ["Cu", "3a", 0, 0, 0], ["Sb", "9e", 0.5, 0, 0], ["Se", "6c", 0, 0, 0.2481], ["Se", "18h", 0.1542, 0.8458, 0.079]], "relaxed_in": "r²SCAN", "starting_structure": "a calculated one from the Alexandria database"}, "ground_state": {"method": "r²SCAN", "program": "dft", "energy_above_hull_meV_per_atom": 66, "magnetic_order": "ferromagnetic"}, "notes_on_the_results": {"notes": ["By Löwdin's projections, Cu's d orbitals hold 9.58 electrons, and dxy + dx²−y² − (dxz + dyz)/2 − dz² is −0.01, with z along the axis of Vzz. These counts move charge from anions to cations, so they compare only between sites with like neighbours, and to about 0.03 electron. A positive imbalance makes Vzz more positive, but uneven p orbitals, which aren't counted, often outweigh it.", "At Ag, Sb, Se1 and Se2, a coarser mesh of k-points may change the gradient by up to a quarter, or by 0.04 × 10²¹ V/m² where it is small."]}, "run_times": {"this_property": ["r²SCAN single point with electric field gradients, 2 runs (15 atoms, spin-polarised): 37 s (320 k-points) and 70 s (8×8×8 k-mesh) on 16 vCPUs (Intel Xeon).", "r²SCAN single point (15 atoms, 8×8×8 k-mesh, spin-polarised): 62 s on 16 vCPUs (AMD EPYC).", "Together these used 45 vCPU-minutes."]}}